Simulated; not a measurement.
{"material": "amorphous Al₆₅Zr₂₄Si₁₁ oxide", "nominal_atomic_percent": {"Al": 24.3, "O": 62.62, "Si": 4.11, "Zr": 8.97}, "how_its_cells_were_made": "The learned potential PET-MAD-S 1.6 cooled 6 melts of about 99 atoms (starting temperature 3400 to 3900 K) at 74 to 87 K/ps, with its pressure corrected to DFT's, to 45% of their starting temperature, and then to 300 K in a few ps. VASP, in r²SCAN+rVV10 without spin, then relaxed each glass's atoms and volume at 0 K. Springs kept the hot anions from pairing. So fast a quench leaves more disorder than a real glass has, and the composition may really crystallise or unmix.", "cell": "Number 6 of 6. One cell's values scatter about the glass's.", "atoms_in_the_cell": {"Al": 24, "O": 62, "Si": 4, "Zr": 9}, "structure": {"method": "A learned potential's quench, last relaxed in r²SCAN+rVV10 by our DFT code.", "cubic_cell_side_angstrom": 10.639, "positions_angstrom": {"Al": [[6.86, 10.24, 8.6], [1.24, 2.69, 2.36], [1.68, 0.25, 4.45], [3.54, 8.94, 4.9], [10.27, 6.83, 7.36], [0.24, 3.82, 6.89], [6.4, 2.72, 7.45], [0.78, 5.07, 1.04], [9.29, 6.98, 2.04], [8.81, 7.36, 4.54], [6.59, 8.56, 5.76], [9.95, 9.97, 2.83], [3.95, 2.42, 3.79], [10.03, 0.68, 0.5], [7.09, 10.27, 1.12], [6.78, 2.63, 4.73], [5.17, 7.68, 7.72], [6.43, 10.61, 4.11], [2.42, 9.74, 1.82], [6.22, 7.71, 2.77], [3.4, 3.85, 0.15], [2.69, 6.79, 6.29], [8.73, 2.33, 2.66], [4.32, 1.5, 8.69]], "O": [[5.42, 7.64, 1.09], [6.86, 5.15, 0.03], [7.02, 9.46, 10.17], [7.7, 1.34, 3.71], [3.71, 3.92, 4.58], [7.11, 7.56, 4.36], [7.4, 1.85, 6.24], [10.53, 0.14, 4.34], [6.51, 9.53, 2.61], [1.15, 7.31, 6.75], [6.2, 9.09, 7.47], [4.22, 5.11, 1.02], [9.2, 3.33, 4.04], [2.53, 10.19, 5.82], [0.34, 6.68, 1.73], [7.52, 6.62, 1.97], [3.52, 4.68, 9.26], [6.06, 0.99, 0.89], [9.46, 8.37, 3.27], [5.31, 1.47, 4.43], [4.44, 2.91, 7.59], [2.6, 9.66, 3.52], [3.62, 8.18, 7.03], [4.16, 2.28, 10.28], [5.12, 7.17, 9.32], [10.38, 1.84, 1.95], [5.24, 9.36, 4.85], [0.64, 9.98, 1.61], [7.7, 9.92, 5.3], [1.82, 3.57, 7.57], [0.42, 4.7, 5.38], [9.38, 5.92, 3.68], [6.0, 6.77, 6.45], [8.52, 10.4, 8.0], [10.08, 8.06, 8.64], [9.13, 1.81, 10.18], [7.65, 6.7, 8.64], [1.85, 3.47, 0.89], [3.44, 0.33, 1.21], [9.12, 7.79, 0.44], [4.39, 2.67, 2.08], [7.72, 3.29, 1.58], [6.03, 1.16, 8.46], [0.64, 4.3, 2.8], [2.21, 8.25, 9.33], [9.83, 5.11, 7.67], [9.91, 4.69, 0.24], [10.57, 10.15, 9.86], [7.45, 3.76, 8.42], [6.35, 4.1, 6.17], [3.19, 0.26, 8.54], [8.77, 10.61, 1.61], [8.92, 7.09, 6.24], [0.16, 10.13, 7.2], [6.32, 4.01, 3.74], [2.56, 8.18, 1.15], [10.12, 2.27, 6.62], [3.63, 5.39, 6.79], [5.27, 6.24, 3.19], [1.71, 6.06, 10.5], [2.2, 1.78, 3.6], [3.38, 7.15, 4.76]], "Si": [[4.56, 1.44, 1.03], [3.29, 4.13, 7.77], [9.9, 9.67, 8.48], [10.23, 4.57, 4.04]], "Zr": [[3.67, 6.9, 0.05], [7.11, 7.23, 10.5], [8.41, 3.65, 10.31], [6.12, 4.84, 1.89], [9.16, 0.71, 6.04], [2.14, 9.49, 7.77], [7.69, 5.46, 7.24], [0.66, 7.9, 0.07], [4.99, 5.33, 4.93]]}}, "density": {"method": "The volume that VASP's r²SCAN+rVV10 gave after the learned potential's quench.", "known_error": "It was 4% from the measured density (root mean square) in 45 oxide glasses and dense films.", "g_per_cm3": 3.55}, "thermal_conductivity": {"method": "Calculated by the harmonic theory of Allen and Feldman, in r²SCAN+rVV10 without spin, by our plane-wave PAW DFT code. That relaxed the cell's atoms again at its volume, to 0.003 eV/Å, and found its force constants by perturbation theory, at 500 eV and Γ. They were interpolated to 4×4×4 wavevectors, with the long-ranged forces of the Born charges. A mode's diffusivity sums its couplings to the others by the heat flux, and we gave that sum's delta function a Gaussian's standard deviation of 1.4 meV, which is four spacings of the lower half of the modes. The modes have Bose–Einstein statistics, and the structure is frozen at every temperature. Anharmonicity, the long free paths of sound waves, any electrons' heat and a film's interfaces are left out.", "known_error": "It usually reads low, and it failed its check on films. For about 55 bulk oxide glasses at room temperature, it gave a median 0.8 of the measured value, and 0.65 to 1.1 for eight in ten. About a quarter of those were measured as diffusivities, which we multiplied by our own heat capacities. For 19 oxide and nitride films the median was 0.8 too, but that range was 0.5 to 1.6, and it predicted the changes between one laboratory's films no better than assuming none. In–Zn and In–Ga–Zn oxides read 0.45 to 0.75, and no oxide of Hf or Zr could be checked. Other temperatures are nearly unchecked, and the cold values can be much lower still, as Si₃N₄'s was at 100 K.", "cautions": ["Some of these results are doubtful; see the notes after them."], "at_300_k_w_per_m_k": 1.13, "along_x_y_and_z_at_300_k_w_per_m_k": [1.08, 1.15, 1.15], "by_temperature_w_per_m_k": {"100 K": 0.5, "150 K": 0.735, "200 K": 0.909, "250 K": 1.04, "300 K": 1.13, "400 K": 1.25, "500 K": 1.32, "600 K": 1.36}, "notes_on_the_results": {"cautions": ["In this cell, some interpolated modes away from Γ are imaginary, and are left out."]}}, "dielectric_response": {"method": "Perturbation theory in r²SCAN+rVV10 by our DFT code, on a shifted 2×2×2 mesh, with the ions' part from the harmonic modes at Γ. One soft mode can dominate that part in a cell.", "known_error": "These weren't themselves checked against measurements. In 356 oxide cells both constants were a median 2% above those of a method in VASP, whose static constant erred by about 25% against measured oxides. That one was 1.6 to 1.8 times too high for five of nine films with much La or Zr, and only 0.4 to 0.6 of the four highest measured constants, those of Nb₂O₅, SrTa₂O₆, LaLuO₃ and a bismuth borate.", "electronic_dielectric_constant": 3.12, "static_dielectric_constant": 10.6, "mean_born_charges_e": {"Al": 2.83, "O": -1.97, "Si": 3.14, "Zr": 4.62}}, "run_times": ["r²SCAN+rVV10 relaxation, perturbation theory with a field and Allen–Feldman sums in our DFT code (99 atoms): 369 s on 16 vCPUs (AMD EPYC)."]}